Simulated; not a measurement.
{"formula": "SrRhCuSb2", "space_group": "P4/nmm", "property": "optical response and colour of a metal", "method": {"name": "r²SCAN", "program": "dft", "known_error": "In our tests on 21 metals, its reflectance near 633 nm missed the measured one by 4 percentage points in the median, but by 19 to 28 in copper, TiN and AuAl₂, and in an earlier test by 38 in VN."}, "notes": ["The spectrum is that of independent particles, without local fields or spin–orbit coupling. The free electrons' damping isn't calculated, but taken as 0.1 eV. The transitions between bands are smeared by 0.1 eV, and their lifetimes, which would smooth peaks and dips, are left out.", "A reflectance is a flat surface's at normal incidence, and the colour is that of its mirror reflection in daylight. They and ε are means over polarisations. The film is free-standing and has that mean ε, and the sunlight is AM1.5G. The sphere is far smaller than the wavelength, and a value for a range is a mean over photon energy. The dip is the lowest clear local minimum from 390 to 750 nm, and its place is only rough.", "r²SCAN puts the filled d bands of Cu too high, so any transitions from them begin too low, in a true metal by some tenths of an eV.", "The lowest plasmon is taken as the first energy at which ε₁ rises through zero with an ε₂ under 2, or under 5 if that zero is sharp. The strongest peak of energy loss can lie far higher. Over 8 eV ε₁ often grazes zero, so the plasmon can be many eV wide, and another zero could have counted. Its energy hasn't been tested against measurement."], "structure": {"origin_choice": 2, "cell": {"a": 4.633, "c": 10.402}, "sites": [["Sr", "2c", 0.25, 0.25, 0.2433], ["Rh", "2a", 0.75, 0.25, 0], ["Cu", "2c", 0.25, 0.25, 0.6283], ["Sb", "2b", 0.75, 0.25, 0.5], ["Sb", "2c", 0.25, 0.25, 0.8767]], "relaxed_in": "r²SCAN", "starting_structure": "a calculated one from the Open Quantum Materials Database"}, "values": {"unscreened_plasma_energy_of_free_electrons_eV": 3.95, "least_unscreened_plasma_energy_over_polarisations_eV": 1.64, "polarisation_of_plasmon_and_onset": "across c", "lowest_plasmon_eV": 13.78, "interband_onset_eV": null, "reflectance_percent": {"450 nm": 43, "550 nm": 42, "633 nm": 51, "650 nm": 53}, "permittivity_at_633_nm": {"ε1": -3.0, "ε2": 10}, "dip_in_reflectance": {"wavelength_nm": 520, "reflectance_percent": 39}, "interband_ε2": {"0.5 eV": 83, "0.75 eV": 38, "1 eV": 25, "1.25 eV": 21, "1.5 eV": 14, "2 eV": 9.8, "3 eV": 11, "5 eV": 8.8}, "plasmonic_quality_−ε1/ε2_at_633_nm": 0.3, "colour_CIELAB": {"L*": 72, "a*": 7, "b*": 1, "C*": 7}, "sunlight_absorbed_by_an_opaque_piece_percent": 41, "daylight_through_a_10_nm_film_percent": 42, "width_of_hyperbolic_range_eV": 0.0, "absorption_of_a_small_sphere_in_water_um2_per_um3": {"400 to 700 nm": 22, "700 to 1350 nm": 5.8}, "mean_interband_ε2_from_800_to_2500_nm": 32}, "ground_state": {"method": "r²SCAN", "program": "dft", "energy_above_hull_meV_per_atom": 106, "magnetic_order": "none"}, "notes_on_the_results": {"notes": ["The free electrons' plasma energy is 3.95 eV (4.7 across c and 1.6 along c). The plasmon is given for light polarised across c, where the crystal conducts best. That polarisation's ε₁ first rises through zero at 4.04 eV, but with an ε₂ of 6.4 that is too damped to count as a plasmon. The lowest zero that is sharp, or has little loss, is the plasmon at 13.78 eV.", "Up to 8 eV, the mean ε₂ of the transitions between bands has local peaks of 11 at 3.0 eV and 8.8 at 5.0 eV. For light polarised across c, the ε₂ of the transitions between bands is already over 1 at 0.3 eV, the lowest energy that is looked at, so no onset is given. A clear window, in which it stays under 1 just above the plasmon, is looked for only where the plasmon lies under 5 eV.", "At 633 nm, by axis, ε is −4.8 + 9.3i across c and 0.38 + 11i along c. Depending on the polarisation, it reflects 54% across c and 44% along c, a contrast of 11 points by the unrounded values.", "The absorption of a small sphere of it in water has no strong, clear peak between 0.5 and 5 eV, but rises to 53 μm² per μm³ by 5 eV. The sphere's plasmon needs ε₁ near −3.5 and a small ε₂.", "From 1.69 eV to 3.17 eV, ε₁ is negative for one polarisation and positive for another, and that is the widest of several such stretches. But to count as hyperbolic it has to be larger in size than ε₂ in both, and no such range is 0.05 eV wide. Within that stretch it comes nearest at 2.23 eV, where ε is −3.1 + 9.8i across c and 2.1 + 6.5i along c."]}, "run_times": {"this_property": ["r²SCAN single point with independent-particle optics (10 atoms, 294 k-points, 147-point k-mesh for the optics, 162 bands, k·p interpolation between the k-points): 2.7 min on 4 vCPUs (Intel Xeon)."]}}